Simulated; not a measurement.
{"formula": "V6CS2", "space_group": "C2/m", "property": "plasma frequency and Fermi velocity", "method": {"name": "r²SCAN", "program": "The DFT code and BoltzTraP2 26.3.1", "known_error": "In our tests on 28 metals, its plasma frequencies missed the measured ones by 13% in the median and were mostly too high, most of all in the magnets Fe and FeSn, at 1.7 and 2.6 times the measured."}, "notes": ["BoltzTraP2 interpolated the bands from 3935 irreducible k-points. The sums over the Fermi surface are at 300 K, without spin–orbit coupling. The plasma frequency is Drude's, unscreened. All electrons are taken to have one mean free path λ, which isn't calculated. Correlations that make electrons heavier are left out."], "structure": {"cell": {"a": 9.848, "b": 3.068, "c": 7.038, "beta": 90.71}, "sites": [["V", "4i", 0.0439, 0, 0.7144], ["V", "4i", 0.3521, 0, 0.5671], ["V", "4i", 0.3732, 0, 0.9472], ["C", "2a", 0, 0, 0], ["S", "4i", 0.2667, 0, 0.2433]], "relaxed_in": "r²SCAN", "starting_structure": "a calculated one from the Alexandria database"}, "values": {"plasma_frequency_eV": 3.21, "rms_fermi_velocity_1e5_m_per_s": 2.71, "resistivity_times_mean_free_path_1e-16_ohm_m2": 13.9, "lowest_plasma_frequency_eV": 2.75, "highest_plasma_frequency_eV": 3.66, "resistivity_times_mean_free_path_along_best_axis_1e-16_ohm_m2": 10.3, "resistivity_times_mean_free_path_along_worst_axis_1e-16_ohm_m2": 18.6}, "ground_state": {"method": "r²SCAN", "program": "dft", "energy_above_hull_meV_per_atom": 94, "magnetic_order": "none"}, "notes_on_the_results": {"notes": ["The plasma frequency is 3.66 eV along b, 3.17 at 3° from [101] and 2.75 at 22° from [10−1], with a root mean square of 3.21. On their own k-mesh, these sums have 0.63 states per eV and atom at the Fermi level.", "The resistivity times λ is 10.3 × 10⁻¹⁶ Ω m² along b, 15.1 along [101] and 18.6 at 20° from [10−1], with a harmonic mean of 13.9."]}, "run_times": {"this_property": ["r²SCAN single point with band energies, 8 runs (9 atoms, 432 k-points): from 11 s (bands at 208 k-points) to 24 s (bands at 1,968 k-points) on 16 vCPUs (AMD EPYC), summing to 2.0 min.", "BoltzTraP2, band interpolation and Boltzmann transport, 3 runs (9 atoms, 7 bands): from 5 s (208 irreducible k-points) to 13 s (1,366 irreducible k-points) on 4 vCPUs (AMD EPYC), summing to 24 s.", "BoltzTraP2, band interpolation and Boltzmann transport (9 atoms, 7 bands, 3,935 irreducible k-points): 58 s on 32 vCPUs (AMD EPYC).", "Together these used 65 vCPU-minutes."]}}